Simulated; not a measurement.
{"formula": "CaAgO2", "space_group": "Pmma", "property": "plasma frequency and Fermi velocity", "method": {"name": "r²SCAN", "program": "The DFT code and BoltzTraP2 26.3.1", "known_error": "In our tests on 28 metals, its plasma frequencies missed the measured ones by 13% in the median and were mostly too high, most of all in the magnets Fe and FeSn, at 1.7 and 2.6 times the measured."}, "notes": ["BoltzTraP2 interpolated the bands from 330 irreducible k-points. The sums over the Fermi surface are at 300 K, without spin–orbit coupling. The plasma frequency is Drude's, unscreened. All electrons are taken to have one mean free path λ, which isn't calculated. Correlations that make electrons heavier are left out."], "caution": "Some of these results are doubtful; see the notes after them.", "values": {"plasma_frequency_eV": 3.66, "rms_fermi_velocity_1e5_m_per_s": 5.58, "resistivity_times_mean_free_path_1e-16_ohm_m2": 21.0, "lowest_plasma_frequency_eV": 1.29, "highest_plasma_frequency_eV": 5.98, "resistivity_times_mean_free_path_along_best_axis_1e-16_ohm_m2": 8.14, "resistivity_times_mean_free_path_along_worst_axis_1e-16_ohm_m2": 126}, "structure": {"cell": {"a": 6.863, "b": 4.54, "c": 3.414}, "sites": [["Ag", "2a", 0, 0, 0], ["Ca", "2f", 0.25, 0.5, 0.4976], ["O", "2b", 0, 0.5, 0], ["O", "2e", 0.25, 0, 0.3599]], "relaxed_in": "r²SCAN", "starting_structure": "a calculated one from the Alexandria database"}, "ground_state": {"method": "r²SCAN", "program": "dft", "energy_above_hull_meV_per_atom": 7, "magnetic_order": "none"}, "notes_on_the_results": {"notes": ["The plasma frequency is 5.98 eV along b, 1.69 along a and 1.29 along c, with a root mean square of 3.66. On their own k-mesh, these sums have 0.22 states per eV and atom at the Fermi level.", "The resistivity times λ is 8.14 × 10⁻¹⁶ Ω m² along b, 84.6 along a and 126 along c, with a harmonic mean of 21.0.", "Its free electrons move almost only along one direction. Such a metal often opens a gap by a Peierls distortion, which needs a larger cell or less symmetry than the relaxation allows.", "The remaining notes are on the crystal's structure and ground state.", "The crystal lies 7 meV per atom above another structure of this formula, one built by analogy with a form of SrAgO₂, in space group C2/m.", "By the formula's charges, there are holes on its Ag or its anions, which r²SCAN may spread too far. So the real crystal may have moments or a gap, as most other salts with such holes do in our calculations."]}, "run_times": {"this_property": ["r²SCAN single point with band energies (8 atoms, 384 k-points, bands at 132 k-points): 11 s on 4 vCPUs (AMD EPYC).", "r²SCAN single point with band energies, 2 runs (8 atoms, 384 k-points): 6 s (bands at 320 k-points) and 7 s (bands at 330 k-points) on 16 vCPUs (AMD EPYC).", "BoltzTraP2, band interpolation and Boltzmann transport, 2 runs (8 atoms, 2 bands): 2 s (132 irreducible k-points) and 3 s (330 irreducible k-points) on 4 vCPUs (AMD EPYC).", "Together these used 4.5 vCPU-minutes."]}}